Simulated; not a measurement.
{"formula": "Sr3Ca4Au4", "space_group": "Immm", "property": "plasma frequency and Fermi velocity", "method": {"name": "r²SCAN", "program": "Our DFT code and BoltzTraP2 26.3.1", "known_error": "In our tests on 28 metals, its plasma frequencies missed the measured ones by 13% in the median and were mostly too high, most of all in the magnets Fe and FeSn, at 1.7 and 2.6 times the measured."}, "notes": ["BoltzTraP2 interpolated the bands from 290 irreducible k-points. The sums over the Fermi surface are at 300 K, without spin–orbit coupling. The plasma frequency is Drude's, unscreened. All electrons are taken to have one mean free path λ, which isn't calculated. Correlations that make electrons heavier are left out."], "values": {"plasma_frequency_eV": 3.11, "rms_fermi_velocity_1e5_m_per_s": 3.96, "resistivity_times_mean_free_path_1e-16_ohm_m2": 22.7, "lowest_plasma_frequency_eV": 2.98, "highest_plasma_frequency_eV": 3.24, "resistivity_times_mean_free_path_along_best_axis_1e-16_ohm_m2": 21.3, "resistivity_times_mean_free_path_along_worst_axis_1e-16_ohm_m2": 26.0}, "structure": {"cell": {"a": 4.289, "b": 9.256, "c": 17.076}, "sites": [["Sr", "2a", 0, 0, 0], ["Sr", "4j", 0.5, 0, 0.3965], ["Ca", "8l", 0, 0.3106, 0.3286], ["Au", "4h", 0, 0.2139, 0.5], ["Au", "4i", 0, 0, 0.2465]], "relaxed_in": "r²SCAN", "starting_structure": "a calculated one from the Alexandria database"}, "ground_state": {"method": "r²SCAN", "program": "our DFT code", "energy_above_hull_meV_per_atom": 34, "magnetic_order": "none"}, "repeats": [{"of": "a sum over the Fermi surface", "report": ["Fermi surface at 300 K, on the structure that our DFT code relaxed, by BoltzTraP2 on VASP's bands in r²SCAN without spin–orbit coupling.", "The plasma frequency is 3.30 eV along b, 3.18 along a and 3.06 along c, with a root mean square of 3.18. The root-mean-square velocity is 4.06 × 10⁵ m/s. On its own k-mesh and at 300 K, this sum has 0.73 states per eV and atom at the Fermi level.", "With one mean free path for all electrons, the resistivity times that path is 20.9 × 10⁻¹⁶ Ω m² along a, 21.1 along b and 24.3 along c, with a harmonic mean of 22.0.", "Each run chooses its own uniform k-mesh, which here has 5,184 points, so part of any difference from another run may be the mesh's."], "run_times": {"this_calculation": ["BoltzTraP2, band interpolation and Boltzmann transport, 4 runs (11 atoms, 7 bands): from 3 s (112 irreducible k-points) to 6 s (766 irreducible k-points) on 4 vCPUs (AMD EPYC), summing to 18 s."]}}], "notes_on_the_results": {"notes": ["The plasma frequency is 3.24 eV along b, 3.10 along a and 2.98 along c, with a root mean square of 3.11. On their own k-mesh, these sums have 0.73 states per eV and atom at the Fermi level.", "The resistivity times λ is 21.3 × 10⁻¹⁶ Ω m² along a, 21.4 along b and 26.0 along c, with a harmonic mean of 22.7."]}, "run_times": {"this_property": ["Our DFT code, r²SCAN single point with band energies, 5 runs (11 atoms, 135 k-points): from 14 s (bands at 48 k-points) to 32 s (bands at 320 k-points) on 16 vCPUs (AMD EPYC), summing to 1.8 min.", "BoltzTraP2, band interpolation and Boltzmann transport, 3 runs (11 atoms, 7 bands): from 3 s (290 irreducible k-points) to 4 s (112 irreducible k-points) on 4 vCPUs (AMD EPYC), summing to 11 s.", "Together these used 29 vCPU-minutes."]}}